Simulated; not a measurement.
{"formula": "Sn2P2O7", "space_group": "P-1", "property": "electric field gradients and quadrupole couplings", "method": {"name": "r²SCAN", "program": "dft", "known_error": "In our tests on 74 crystals, 83 quadrupole couplings of various elements lay typically 10% from the measured ones, and within 25% four times in five, though small ones can be far off."}, "notes": ["The gradients are for atoms at rest. Vzz is the tensor's principal value of largest size. A coupling is the size of eQVzz/h, for the isotope's tabulated quadrupole moment Q (Stone, IAEA, INDC(NDS)-0833, 2021). A site's number counts its element's sites in the structure's order.", "Spin–orbit coupling is left out, which can move the gradients at and beside Sn. In our tests it moved some heavy elements' by next to nothing, and Bi's in Bi₂Se₃ by over half.", "The remaining notes are on the crystal's structure and ground state.", "The gap in r²SCAN is typically 20 to 30% too narrow, by our tests."], "structure": {"cell": {"a": 5.32, "b": 11.554, "c": 11.699, "alpha": 99.82, "beta": 98.19, "gamma": 97.97}, "sites": [["Sn", "2i", 0.1549, 0.341, 0.4662], ["Sn", "2i", 0.2294, 0.8631, 0.9698], ["Sn", "2i", 0.2854, 0.0053, 0.6444], ["Sn", "2i", 0.3113, 0.5584, 0.1297], ["P", "2i", 0.1824, 0.2161, 0.8473], ["P", "2i", 0.1961, 0.7642, 0.3496], ["P", "2i", 0.2974, 0.62, 0.7626], ["P", "2i", 0.303, 0.1727, 0.2395], ["O", "2i", 0.0345, 0.7678, 0.0833], ["O", "2i", 0.0937, 0.2531, 0.7226], ["O", "2i", 0.1344, 0.5979, 0.6403], ["O", "2i", 0.1349, 0.1791, 0.3353], ["O", "2i", 0.1514, 0.1249, 0.1167], ["O", "2i", 0.1534, 0.7593, 0.4752], ["O", "2i", 0.1817, 0.6939, 0.8545], ["O", "2i", 0.2295, 0.0882, 0.8171], ["O", "2i", 0.3335, 0.8847, 0.3389], ["O", "2i", 0.3196, 0.6602, 0.2996], ["O", "2i", 0.3533, 0.5035, 0.7947], ["O", "2i", 0.429, 0.3009, 0.9056], ["O", "2i", 0.4217, 0.3105, 0.2458], ["O", "2i", 0.4695, 0.8913, 0.7382]], "relaxed_in": "r²SCAN", "starting_structure": "a measured one from the Crystallography Open Database"}, "values": {"sites": {"Sn1": {"Vzz_1e21_V_per_m2": -22.9, "asymmetry": 0.09}, "Sn2": {"Vzz_1e21_V_per_m2": -22.7, "asymmetry": 0.16}, "Sn3": {"Vzz_1e21_V_per_m2": -21.7, "asymmetry": 0.17}, "Sn4": {"Vzz_1e21_V_per_m2": -24.3, "asymmetry": 0.19}, "P1": {"Vzz_1e21_V_per_m2": 5.57, "asymmetry": 0.07}, "P2": {"Vzz_1e21_V_per_m2": 5.32, "asymmetry": 0.07}, "P3": {"Vzz_1e21_V_per_m2": 5.65, "asymmetry": 0.19}, "P4": {"Vzz_1e21_V_per_m2": 5.42, "asymmetry": 0.17}, "O1": {"Vzz_1e21_V_per_m2": 9.61, "asymmetry": 0.48, "Vzz_axis": "towards a neighbouring P", "isotope": "17O", "quadrupole_coupling_size_MHz": 5.95, "highest_NQR_line_MHz": 1.71}, "O2": {"Vzz_1e21_V_per_m2": 12.8, "asymmetry": 0.5, "Vzz_axis": "at 25° to its shortest bond (to P)", "isotope": "17O", "quadrupole_coupling_size_MHz": 7.94, "highest_NQR_line_MHz": 2.28}, "O3": {"Vzz_1e21_V_per_m2": 10.5, "asymmetry": 0.14, "Vzz_axis": "towards a neighbouring P", "isotope": "17O", "quadrupole_coupling_size_MHz": 6.52, "highest_NQR_line_MHz": 1.95}, "O4": {"Vzz_1e21_V_per_m2": 9.07, "asymmetry": 0.52, "Vzz_axis": "at 13° to its shortest bond (to P)", "isotope": "17O", "quadrupole_coupling_size_MHz": 5.62, "highest_NQR_line_MHz": 1.61}, "O5": {"Vzz_1e21_V_per_m2": 9.74, "asymmetry": 0.24, "Vzz_axis": "towards a neighbouring P", "isotope": "17O", "quadrupole_coupling_size_MHz": 6.03, "highest_NQR_line_MHz": 1.79}, "O6": {"Vzz_1e21_V_per_m2": 9.48, "asymmetry": 0.44, "Vzz_axis": "at 14° to its shortest bond (to P)", "isotope": "17O", "quadrupole_coupling_size_MHz": 5.87, "highest_NQR_line_MHz": 1.7}, "O7": {"Vzz_1e21_V_per_m2": 10.2, "asymmetry": 0.32, "Vzz_axis": "towards a neighbouring P", "isotope": "17O", "quadrupole_coupling_size_MHz": 6.3, "highest_NQR_line_MHz": 1.85}, "O8": {"Vzz_1e21_V_per_m2": 9.21, "asymmetry": 0.5, "Vzz_axis": "at 16° to its shortest bond (to P)", "isotope": "17O", "quadrupole_coupling_size_MHz": 5.7, "highest_NQR_line_MHz": 1.64}, "O9": {"Vzz_1e21_V_per_m2": 9.87, "asymmetry": 0.22, "Vzz_axis": "towards a neighbouring P", "isotope": "17O", "quadrupole_coupling_size_MHz": 6.11, "highest_NQR_line_MHz": 1.81}, "O10": {"Vzz_1e21_V_per_m2": 9.88, "asymmetry": 0.37, "Vzz_axis": "at 12° to its shortest bond (to P)", "isotope": "17O", "quadrupole_coupling_size_MHz": 6.12, "highest_NQR_line_MHz": 1.79}, "O11": {"Vzz_1e21_V_per_m2": 9.86, "asymmetry": 0.28, "Vzz_axis": "at 13° to its shortest bond (to P)", "isotope": "17O", "quadrupole_coupling_size_MHz": 6.1, "highest_NQR_line_MHz": 1.8}, "O12": {"Vzz_1e21_V_per_m2": 10.2, "asymmetry": 0.35, "Vzz_axis": "towards a neighbouring P", "isotope": "17O", "quadrupole_coupling_size_MHz": 6.32, "highest_NQR_line_MHz": 1.85}, "O13": {"Vzz_1e21_V_per_m2": 13.3, "asymmetry": 0.41, "Vzz_axis": "at 23° to its shortest bond (to P)", "isotope": "17O", "quadrupole_coupling_size_MHz": 8.25, "highest_NQR_line_MHz": 2.4}, "O14": {"Vzz_1e21_V_per_m2": 10.8, "asymmetry": 0.29, "Vzz_axis": "towards a neighbouring P", "isotope": "17O", "quadrupole_coupling_size_MHz": 6.67, "highest_NQR_line_MHz": 1.97}}}, "ground_state": {"method": "r²SCAN", "program": "dft", "energy_above_hull_meV_per_atom": 0, "magnetic_order": "none"}, "notes_on_the_results": {"notes": ["By Löwdin's projections, O13's p orbital along the axis of Vzz holds 1.48 electrons, and the two across it 1.81 each on average; O14's p orbital along the axis of Vzz holds 1.52 electrons, and the two across it 1.80 each on average; O2's p orbital along the axis of Vzz holds 1.48 electrons, and the two across it 1.80 each on average. These counts move charge from anions to cations, so they compare only between sites with like neighbours, and to about 0.03 electron. In our tests such counts followed large changes of a gradient, but not always those of about 10%."]}, "run_times": {"this_property": ["r²SCAN single point with electric field gradients (44 atoms, 63 k-points): 27 s on 16 vCPUs (AMD EPYC).", "r²SCAN single point (44 atoms, 63 k-points): 49 s on 16 vCPUs (AMD EPYC).", "Together these used 20 vCPU-minutes."]}}